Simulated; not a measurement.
{"formula": "SrBiUO2", "space_group": "I4mm", "property": "band gap", "method": {"name": "HSE06, without phonons or spin–orbit coupling", "program": "dft", "known_error": "In our tests HSE06 left no gap in two magnets that are measured to have one of about 1 eV or more."}, "notes": ["The calculation keeps the crystal's symmetry, so it could miss a gap that needs orbitals or charges to order, or atoms to pair.", "The remaining notes are on the crystal's structure and ground state.", "A partly filled 5f shell has several states in r²SCAN, and a calculation can end in one that is up to 0.1 eV per atom above the lowest, with another gap and another ranking of the magnetic orders. In our tests, r²SCAN's volumes for metals with moments on uranium ran from 4% too small to 7% too large.", "DFT can miss strong correlation in the 5f bands of uranium, so the real states at the Fermi level may be quite different.", "Without a U, r²SCAN can turn an insulating oxide or halide with moments into a metal.", "r²SCAN can give a metal moments that are too large, or that the real one lacks, and can choose the wrong order."], "caution": "The crystal's structure or ground state is in some doubt; see the notes after the results.", "structure": {"cell": {"a": 3.958, "c": 14.06}, "sites": [["Sr", "2a", 0, 0, 0], ["Bi", "2a", 0, 0, 0.338], ["U", "2a", 0, 0, 0.6764], ["O", "4b", 0, 0.5, 0.109]], "relaxed_in": "r²SCAN", "starting_structure": "a calculated one from the Alexandria database"}, "values": {"band_gap_eV": 0.0}, "ground_state": {"method": "r²SCAN", "program": "dft", "energy_above_hull_meV_per_atom": 52, "band_gap_eV": 0.0, "band_gap_with_spin_orbit_eV": 0.0, "magnetic_order": "ferromagnetic"}, "notes_on_the_results": {"notes": ["Neither spin has a gap at the Fermi level in HSE06.", "The remaining notes are on the crystal's structure and ground state.", "The ground state's moments on uranium are the spins alone, without the orbital moments that spin–orbit coupling brings. The real moments on uranium, and their order, may be quite different, and in many such metals they vanish.", "Spin–orbit coupling takes the ground state's density of states at the Fermi level from 0.31 to 0.47 per eV per atom."]}, "run_times": {"this_property": ["HSE06 single point with band energies, 2 runs (5 atoms, 147 k-points, bands at 6 k-points, spin-polarised): 3.2 to 20 min each on 16 vCPUs (Intel Xeon).", "PBEsol+U single point, 3 runs (5 atoms, 25 k-points, spin-polarised): 6 to 9 s each on 4 vCPUs (Intel Xeon), summing to 22 s.", "PBEsol+U search for the lowest filling of the orbitals (5 atoms, 25 k-points, spin-polarised, light settings): 28 s on 4 vCPUs (Intel Xeon).", "Together these used 6.2 vCPU-hours."]}}